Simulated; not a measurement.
{"property": "adsorption energy", "adsorbate": "SO2", "adsorbate_name": "sulfur dioxide", "adsorbate_formula": "O2S", "surface": "bare C54-TiSi₂(001)", "series": ["Adsorption of SO2 on bare silicides and aluminides, changing the compound"], "definition": "The energy of the slab with one adsorbate, less those of the relaxed clean slab and the free adsorbate, so that a negative one means binding. It has no zero-point, thermal or spin–orbit term.", "method": "Plane-wave PAW DFT, with a dipole correction and Gaussian smearing of 0.2 eV, extrapolated to none. r²SCAN+rVV10 relaxed the slabs at a cutoff of 570 eV with a shifted 2×2 mesh, and their energies are single points with a Γ-centred 3×3 mesh. rev-vdW-DF2, vdW-DF2 and optB88-vdW each relaxed the lowest structure and its references again, with no search of its own (so a looser form may be lower in it) and with the slab scaled to its own lattice, at 510 eV (570 for vdW-DF2 and optB88-vdW). The free adsorbate is in a box, at Γ with 0.01 eV of smearing. The DFT code's cutoffs are the middle of a smooth edge, and its single points have its search for lower electronic states. The slab's runs have no spin.", "slab": "The slab was cut from the bulk crystal, with 4 atomic layers. The lowest 2 are held at the bulk's places. Its cell has 32 Ti and 64 Si, and one adsorbate on one side, which is 0.64 per nm².", "search": "The learned potential PET-MAD with D3 and another learned potential proposed poses from 208 starts and 24 further moves. DFT took a few steps in 13 trials, and went on to relax 5. The search was for the whole molecule, and didn't look for its reactions, whose products may lie much lower. Starts were put in contact, so a barrier may lie between the gas and a structure here.", "known_errors": "This sort of face wasn't checked against measurements. On others r²SCAN+rVV10 mostly bound small adsorbates too strongly, with mean errors of 23% for atoms, radicals and CO on bare metals, 31% for other molecules there and 41% on bare conducting compounds. Against the RPA on its own structures, on Cu, Ru, Mo and TiN, r²SCAN+rVV10 bound molecules more strongly by 0.42 eV on average (44%, in 38 cases), and atoms and radicals by 0.45 eV (12%, in 17). rev-vdW-DF2 did so by 21% and 13%. In 70 random cases, two searches that were at least as thorough as this one differed by over 0.05 eV in five (by up to 1.2 eV, or about 50%), and in a sixth only one of them found a minimum with the molecule whole. So a lower structure is missed in a few per cent or more. In 25 cases, 1.3 to 2 times the area moved the energy by 0.02 eV on average (1%), and 0.19 at most. On ten metallic faces two more held layers moved CO's and O's energies by 0.06 eV on average (2%), and by 0.13 at most.", "notes": ["This four-layer slab takes a slight (2×1) distortion, which is calculated and not a measured one.", "The energies here count from a higher, metastable form."], "adsorption_energy_eV": {"r²SCAN+rVV10": -3.45, "rev-vdW-DF2": -3.23, "vdW-DF2": null, "optB88-vdW": -3.25}, "why_null": {"vdW-DF2": "The slab doesn't keep its form in that functional, where atoms of the clean one moved by up to 1.1 Å."}, "agreement": "The 3 functionals agree on the sign. They span 0.22 eV, or 6% of r²SCAN+rVV10's value.", "lower_product_from_another_start": {"about": "So in r²SCAN+rVV10 the whole adsorbate is at best metastable. The barrier to this wasn't calculated and may be high, and other products may lie lower.", "binding": "It is split into 2 × O (bonded to the surface's Si and Ti) and S (bonded to the surface's Si and Ti). Within the adsorbate 2 S–O bonds opened. Within the slab 2 Si–Si bonds opened and 2 Si–Si bonds formed.", "energy_from_the_same_zero_eV": {"r²SCAN+rVV10": -7.01, "rev-vdW-DF2": -6.67, "vdW-DF2": null, "optB88-vdW": -6.92}, "why_null": {"vdW-DF2": "The slab doesn't keep its form in that functional, where atoms of the clean one moved by up to 1.1 Å."}}, "log10_of_the_desorption_rate_per_s": {"about": "Only an estimate, which takes the binding energy for the barrier. Its prefactor of 1e16 per second is assumed, and could be off by two or three powers of ten. Each 0.1 eV of error in the energy is about another, and r²SCAN+rVV10 mostly binds too strongly, so the true rate is probably higher, and may lie outside the range. A reaction may come first.", "150 °C": {"r²SCAN+rVV10": -25, "range_over_the_functionals": [-25, -22]}, "300 °C": {"r²SCAN+rVV10": -14, "range_over_the_functionals": [-14, -12]}}, "in_r²SCAN+rVV10": {"geometry": {"about": "A bond here is a distance within 0.4 Å of the sum of two covalent radii, or 0.3 Å with H.", "binding": "1 of its O is bonded to 1 Ti of the surface; 1 of its O is bonded to 1 Si and 1 Ti of the surface; its S is bonded to 1 Si of the surface.", "bonds_to_the_surface": {"adsorbate O (which had bonds to 1 S) to surface Ti": {"ang": [2.03, 2.33], "bond_index_ICOBI": [0.49, 0.23]}, "adsorbate O (which had bonds to 1 S) to surface Si": {"ang": [1.88], "bond_index_ICOBI": [0.47]}, "adsorbate S (which had bonds to 2 O) to surface Si": {"ang": [2.33], "bond_index_ICOBI": [0.55]}}, "height_of_its_lowest_O_over_the_outermost_Si_and_Ti_ang": 1.57, "its_most_changed_bonds_free_and_adsorbed_ang": {"S–O": [[1.437, 1.647], [1.437, 1.554]]}, "angles_free_and_adsorbed_deg": {"at its bonded S": [[119.1], [105.9]]}, "largest_move_in_the_slab_but_for_H_ang": {"Ti": 0.18}, "shortest_distance_to_its_periodic_images_ang": 10.69}, "parts_of_the_energy_eV": {"straining_the_slab": 0.21, "straining_the_adsorbate": 1.4, "joining_the_two_in_those_shapes": -5.06}, "rVV10's_term_within_the_whole_eV": -0.27, "bader_charges_e": {"net_on_the_adsorbate's_atoms": -1.51, "at_its_closest_bonds_before_and_after": {"surface Ti": [1.23, 1.41], "adsorbate O (which had bonds to 1 S)": [-1.23, -1.28], "adsorbate S (which had bonds to 2 O)": [2.46, 1.15], "surface Si": [-0.66, 0.07]}}, "dipole_of_the_free_adsorbate_debye": 1.56, "work_function_clean_and_covered_eV": [3.84, 4.01], "d_band_centre_of_the_clean_site_from_the_fermi_level_eV": {"Ti": 0.96}, "vibrations": {"about": "Harmonic and unscaled. The slab is fixed but for atoms bonded to the adsorbate (unless 6.5 or more times as heavy as their partner), so some modes are partly the slab's. The zero-point change is with all of it fixed. The adsorbed list has only modes with over 12% of their kinetic energy on the adsorbate, so it may lack the S–Si stretching against the surface, in which mostly the slab's lighter atom moves. Modes against the surface are rough, and those under 100 cm⁻¹ aren't listed.", "free_per_cm": [1369, 1166, 519], "adsorbed_per_cm": [882, 661, 457, 439, 388, 371, 336, 302, 266, 247, 246, 234, 223, 195, 181, 174, 165, 138, 117], "change_of_zero_point_energy_on_adsorption_eV": 0.03}, "other_relaxed_structures": [{"binding": "2 of its O are each bonded to 1 Ti of the surface; its S is bonded to 1 Si of the surface.", "closest_bonds": ["adsorbate O (which had bonds to 1 S) to surface Ti, 2.02 Å", "adsorbate O (which had bonds to 1 S) to surface Ti, 2.03 Å"], "energy_from_the_same_zero_eV": -3.44}], "structure": {"about": "In Å, from the slab's nearest atom, with z along the outward normal.", "cell_ang": [[12.547, 0.0, 0.0], [-1.763, 12.492, 0.0], [0.0, 0.0, 23.0]], "adsorbate": ["O 0.87 -0.61 1.55", "S 0.44 -2.12 2.05", "O -1.11 -2.16 1.99"], "nearest_atoms_of_the_slab": ["Si 0.00 0.00 0.00", "Ti -1.83 -2.34 0.10", "Ti 2.62 -0.69 0.02", "Si 0.95 -3.07 -0.02", "Si 1.71 1.96 -0.01", "Si -2.56 0.15 -0.06", "Si -0.88 -5.01 0.00", "Ti 0.43 -1.53 -2.04", "Si 3.46 -3.16 -0.01", "Si -3.62 -4.34 -0.01", "Ti -0.98 2.40 -0.07"]}}, "as_the_other_functionals_relaxed_it": {"rev-vdW-DF2": {"lattice_longer_by_percent": 0.6, "bond_from_its_O_to_Ti_ang": 2.03}, "optB88-vdW": {"lattice_longer_by_percent": 1.0, "bond_from_its_O_to_Ti_ang": 2.04}}, "orbital_levels_from_the_vacuum_eV": {"about": "An empty level within 1.2 eV of the vacuum is left out.", "r²SCAN+rVV10": {"free_adsorbate": {"highest_filled": -8.32, "lowest_empty": -4.34}}}, "runs_below": "They are those on the slab with its adsorbate, and any that ran out of memory. The references' had like inputs, and are left out with their warnings. The first steps were stopped after six on purpose, which the DFT code can call a failure.", "run_times": ["relaxations with a learned potential, and not DFT (99 atoms): 31 s on one shared H100.", "search for poses with the learned potential PET-MAD-S 1.6.0 and D3 (99 atoms): 712 s on 16 vCPUs (AMD EPYC).", "r²SCAN+rVV10 first steps from several poses in the DFT code, 4 runs (99 atoms): 388 to 631 s each on 8 vCPUs (AMD EPYC, Intel Xeon).", "r²SCAN+rVV10 relaxation, 4 runs (99 atoms): 63 to 675 s each on 8 vCPUs (AMD EPYC, Intel Xeon).", "r²SCAN+rVV10 forces at displaced structures, for vibrations, in the DFT code (99 atoms): 3,258 s on 8 vCPUs (AMD EPYC).", "run in the DFT code that needed more memory, 2 runs: 457 to 1,130 s each on 8 vCPUs (AMD EPYC, Intel Xeon).", "r²SCAN+rVV10 single point (99 atoms): 941 s on 16 vCPUs (Intel Xeon).", "r²SCAN+rVV10 single point, 2 runs (99 atoms): 360 to 883 s each on 8 vCPUs (AMD EPYC, Intel Xeon).", "rev-vdW-DF2 relaxation, 2 runs (99 atoms): 449 to 465 s each on 8 vCPUs (Intel Xeon).", "rev-vdW-DF2 single point, 2 runs (99 atoms): 85 to 232 s each on 8 vCPUs (AMD EPYC, Intel Xeon).", "vdW-DF2 relaxation, 2 runs (99 atoms): 2,454 to 3,053 s each on 8 vCPUs (Intel Xeon).", "vdW-DF2 single point, 2 runs (99 atoms): 146 to 183 s each on 8 vCPUs (AMD EPYC, Intel Xeon).", "optB88-vdW relaxation, 2 runs (99 atoms): 793 to 857 s each on 8 vCPUs (Intel Xeon).", "optB88-vdW single point, 2 runs (99 atoms): 103 to 349 s each on 8 vCPUs (AMD EPYC, Intel Xeon)."]}